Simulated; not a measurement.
{"formula": "PbBrF", "space_group": "P4/nmm", "property": "a first look at the mean thermal expansion and, from orthorhombic up, each axis's", "method": {"name": "quasi-harmonic phonons in a learned potential, starting from the crystal as relaxed in r²SCAN", "program": "the learned potential PET-OMat", "settings": {"potential": "PET-OMat"}, "in_general": "The potential, not DFT, relaxes the crystal, whose phonons are calculated with it pulled and pushed. Grüneisen's relation gives the expansion, at the volume of 0 K. A potential's phonons can change erratically with strain. Which axis expands most is often wrong. The potential gives the forces and stresses. Our own scripts relax the crystal and take its compliance and force constants by finite differences, phonopy interpolates those, and the scripts sum over the modes."}, "values": {"mean_linear_thermal_expansion_at_300_K_by_a_learned_potential_in_10⁻⁶/K": null, "mean_linear_thermal_expansion_from_300_to_1000_K_by_a_learned_potential_in_10⁻⁶/K": null, "mean_Grüneisen_parameter_at_300_K_by_a_learned_potential": null, "thermal_pressure_coefficient_at_300_K_by_a_learned_potential_in_MPa/K": null, "Reuss_bulk_modulus_at_300_K_by_a_learned_potential_in_GPa": null, "heat_capacity_at_constant_pressure_at_300_K_by_a_learned_potential_in_J/(K·mol_of_atoms)": null, "thermal_expansion_along_a_at_300_K_by_a_learned_potential_in_10⁻⁶/K": null, "thermal_expansion_along_b_at_300_K_by_a_learned_potential_in_10⁻⁶/K": null, "thermal_expansion_along_c_at_300_K_by_a_learned_potential_in_10⁻⁶/K": null}, "structure": {"origin_choice": 2, "cell": {"a": 4.177, "c": 7.746}, "sites": [["Pb", "2c", 0.25, 0.25, 0.1886], ["Br", "2c", 0.25, 0.25, 0.6535], ["F", "2a", 0.75, 0.25, 0]], "relaxed_in": "r²SCAN", "starting_structure": "a measured one from the Crystallography Open Database"}, "notes_on_the_results": {"notes": ["Thermal expansion, quasi-harmonic to first order, in the learned potential PET-OMat, which learned PBE: not settled, since the potential, relaxing the crystal in place of DFT, turns it into layers, chains or molecules, and has no dispersion to hold those together.", "Structure as PET-OMat, and not DFT, relaxed it: {\"group\": \"P4/nmm\", \"origin\": 2, \"cell\": {\"a\": 4.152, \"c\": 8.332}, \"sites\": [[\"Pb\", \"2c\", 0.25, 0.25, 0.1824], [\"Br\", \"2c\", 0.25, 0.25, 0.6601], [\"F\", \"2a\", 0.75, 0.25, 0]]} Neighbours: Pb has 4 F at 2.57 Å and 4 Br at 3.22 Å [PbF₄Br₄ square antiprism]. Br has 4 Pb at 3.22 Å. F has 4 Pb at 2.57 Å."]}, "run_times": {"this_calculation": ["The learned potential PET-OMat, relaxation (6 atoms): 10 s on 4 vCPUs (AMD EPYC)."]}}